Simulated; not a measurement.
{"formula": "Ca2AlRhO5", "space_group": "Cmc2_1", "property": "spin–orbit splittings at the band edges", "method": {"name": "r²SCAN with spin–orbit coupling", "program": "dft", "known_error": "In our tests on 11 semiconductors with no atom heavier than tellurium, r²SCAN's split-off energies were typically 5% under the measured ones (in Carrier and Wei, arXiv:cond-mat/0403409), while its gaps are usually too narrow, and its spin splittings have had only one test against measurement (Sakano et al., arXiv:1205.3005)."}, "notes": ["The bands, and so the gap, were made self-consistent with spin–orbit coupling, with no atom moved.", "Coordinates of k are in the reciprocal axes of the conventional cell.", "The remaining notes are on the crystal's structure and ground state.", "In our tests on compounds of Rh, Ir, Pd, Pt or Au with oxygen or a halogen, the gap in r²SCAN was typically 30 to 50% narrower than HSE06's, which may itself be too wide."], "caution": "Some of these results are doubtful; see the notes after them.", "structure": {"cell": {"a": 3.201, "b": 12.64, "c": 10.121}, "sites": [["Ca", "4a", 0, 0.0968, 0], ["Ca", "4a", 0, 0.1476, 0.3717], ["Al", "4a", 0, 0.47, 0.2252], ["Rh", "4a", 0, 0.2164, 0.6502], ["O", "4a", 0, 0.0559, 0.6457], ["O", "4a", 0, 0.2743, 0.0187], ["O", "4a", 0, 0.3163, 0.2735], ["O", "4a", 0, 0.3845, 0.6722], ["O", "4a", 0, 0.4938, 0.8929]], "relaxed_in": "r²SCAN", "starting_structure": "a calculated one from the Alexandria database"}, "values": {"r²SCAN_gap_without_the_coupling_eV": 1.9, "r²SCAN_gap_with_the_coupling_eV": 1.89, "valence_top_at": "near k = (0.03, 0, 0)", "conduction_bottom_at": "near k = (0.33, 1, 0)", "valence_spin_splitting_meV": 9, "valence_spin_splitting_coefficient_α_eV_Å": 0.08, "conduction_spin_splitting_meV": 4}, "ground_state": {"method": "r²SCAN", "program": "dft", "energy_above_hull_meV_per_atom": 33, "magnetic_order": "none"}, "notes_on_the_results": {"notes": ["r²SCAN's gap with the coupling, 1.89 eV, is well under HSE06's with spin–orbit coupling, 3.44, which can make the spin splittings many times too large.", "Without the coupling, neither edge is a threefold level that lies clear of the other bands, so no split-off energy is given.", "Spins at the valence edge: the band's two branches lie 9.3 meV apart. The edge lies 0.055 Å⁻¹ from Γ, where time reversal makes them meet, and under 1 meV higher than the band there. Near Γ they part by 2αk, with a linear coefficient α of 0.08 eV Å along [1 0 0], 0.06 along [0 1 0], and next to nothing at right angles to both. The spins circle round the point at right angles to k, in Rashba's pattern. Their component along any one axis makes up at most 66% of their squared length, with each direction of k weighted by its splitting squared. Rashba's pattern makes up 97% of the spins' squared length, with the same weights.", "Spins at the conduction edge: the band's two branches lie 3.9 meV apart. The edge is a valley away from the k-points at which time reversal makes them meet, so it has no linear coefficient."]}, "run_times": {"this_property": ["r²SCAN+SOC single point with band energies (18 atoms, 81 k-points, with a search for the band edges over many further k-points): 53 s on 16 vCPUs (AMD EPYC)."]}}